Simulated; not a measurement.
{"step": "CHNH* → HCN* + H*", "face": "CoAl(110)", "about": "Part of a network of reactions for the thermal atomic layer deposition of CoAl on itself. The slab was cut from the crystal at rev-vdW-DF2's lattice (a = 2.839 Å), and is 6.2 Å thick, with its lowest 50% of atoms held and Al and Co outermost. It's the face that NiAl and RhAl have lowest in rev-vdW-DF2, and its surface energy is 5% above that of CoAl's own lowest, (210), at the middle of the film's range of chemical potentials. In rev-vdW-DF2's tests of this slab with Cl, CO and an adatom, a finer k-mesh than the energies' moved an energy of adsorption by up to 0.02 eV (0.8%), a wider cell (where the site was the same) by 0.006 eV (0.3%), and more held layers by 0.04 eV (1.9%), where the percentages are of those energies' mean size. The clean slab has no moment in rev-vdW-DF2, but r²SCAN+rVV10 has a magnetic state that is 41 meV an atom lower, which isn't used.", "method": "Plane-wave PAW DFT in our DFT code. rev-vdW-DF2 made the structures and vibrations, from starts that learned potentials proposed, and r²SCAN+rVV10, optB88-vdW and RPBE are single points on those structures. optB88-vdW is close kin to rev-vdW-DF2, so their agreement shows little, and RPBE has no dispersion, so it binds large fragments too weakly. A star marks what is adsorbed. Each fragment is alone in its cell on a clean face, where a film that grows is crowded and rough. Energies are electronic, with no zero-point energy unless they say so. The slab is Al32Co32, with its lowest 32 atoms held, in a cell of 0.91 nm² by 22.5 Å, with a dipole correction. Its k-mesh is 2×2 shifted for structures and 3×3 shifted for energies, which are extrapolated from a Gaussian smearing of 0.2 eV. Each energy had a search for lower electronic states. rev-vdW-DF2's also tested for a magnet, and the other methods have spin only where it found one. Wavenumbers are with the slab held still, so by the reduced mass the stretch of a bond to one of its atoms is too low, by up to about half where that atom is much the lighter. Reactants and products are each at their lowest found, and apart, from runs that aren't among those timed here. Atoms count as bonded within 1.22 times the sum of their covalent radii plus 0.1 Å, and hollows of different stacking aren't told apart.", "search": "The learned potential PET-MAD began 18 scans and 40 guesses with the bonds half made, and refined the lowest, which it also tried at 24 other places. Another learned potential climbed from 32 copies of the lowest tops. DFT tried 1 of the lowest paths, and a lower one may exist. Moves between sites and conformers are taken to be faster than the step. One calculator jumped between all these structures, which is the likely cause of any warning on its trajectory's energy.", "known_errors": ["Against 15 barriers of small molecules on Ru, Rh, Ir and NiAl, derived from measurements (three are those of functionals that match molecular beams, one of them RPBE), the mean absolute error was 0.41 eV (46% of the mean size) in rev-vdW-DF2, 0.50 (55%) in r²SCAN+rVV10, 0.35 (39%) in optB88-vdW and 0.16 (18%) in RPBE. On average rev-vdW-DF2 put the 7 from the gas 0.56 eV (77%) too low, the 5 splittings on the surface 0.29 eV (31%) too low and the 3 recombinations 0.28 eV (22%) too high. In rev-vdW-DF2, 29 differences between them of over 0.2 eV (0.87 on average) were 58% off, and 86% had the right sign. So rev-vdW-DF2 missed our pass mark (0.2 eV and 25%, with differences under 50% off and 85% right in sign). RPBE met it. Trends between faces are barely tested. No measured case had a halogen, a precursor or a large ligand, or was on Mo or a silicide.", "A random 162 steps were searched again on PET-MAD alone, about three times as hard and from another seed. In rev-vdW-DF2 its top was over 0.1 eV lower (about 14% of a typical barrier) in 24, and that much higher in 11. Only 10 of the lower ones were converged saddles that lead to the products, and those were at most 0.5 eV lower.", "As a test of the program alone, VASP made r²SCAN+rVV10 single points on the same structures for 1099 steps of smaller fragments without spin. Its barriers differed from our DFT code's by a mean 0.004 eV (0.6% of their mean size), and by at most 0.03."], "outcome": "The top is a saddle that was converged on DFT's forces, with a negative curvature along its mode. DFT relaxations from its two sides gave the structures before and after it. Those could stop at 0.05 eV/Å, so either may be a shelf and no true minimum.", "top_above_the_reactants_eV": {"rev-vdW-DF2": 1.3, "r²SCAN+rVV10": 1.32, "optB88-vdW": 1.34, "RPBE": 1.27, "range": "0.07 eV, 5% of their mean size (0.04 eV without RPBE)"}, "reaction_energy_eV": {"rev-vdW-DF2": -0.44, "r²SCAN+rVV10": -0.59, "optB88-vdW": -0.4, "RPBE": -0.33, "range": "0.26 eV, 59% of their mean size (0.19 eV without RPBE)", "signs": "agree"}, "rates": {"about": "By transition-state theory, at kT/h over the highest in free energy of the top and the two sides, with no tunnelling, diffusion or count of equivalent paths. Where two fragments meet, a constant is per site, and is to be multiplied by both coverages. The adsorbate's atoms vibrate harmonically on a rigid slab, with imaginary modes and those under 50 cm⁻¹ raised to that, which understates the entropy of what is loosely bound.", "°C": [200, 300, 400], "forward": {"rev-vdW-DF2_zero_point_change_to_the_top_eV": -0.19, "rev-vdW-DF2_prefactor_over_the_top_at_300_°C_per_s": "1.3e+13", "log10_rate_constant_per_s": {"rev-vdW-DF2": [1.2, 3.3, 4.8], "r²SCAN+rVV10": [0.9, 3.1, 4.7], "optB88-vdW": [0.7, 3.0, 4.5], "RPBE": [1.5, 3.6, 5.1], "range": [0.8, 0.6, 0.6], "range_without_RPBE": [0.5, 0.3, 0.3]}}, "backward": {"rev-vdW-DF2_zero_point_change_to_the_top_eV": -0.02, "rev-vdW-DF2_prefactor_over_the_top_at_300_°C_per_s": "8.3e+12", "log10_rate_constant_per_s": {"rev-vdW-DF2": [-5.4, -2.2, 0.1], "r²SCAN+rVV10": [-7.3, -3.7, -1.2], "optB88-vdW": [-5.5, -2.2, 0.1], "RPBE": [-4.0, -1.0, 1.1], "range": [3.3, 2.7, 2.3], "range_without_RPBE": [1.9, 1.5, 1.3]}}}, "in_rev-vdW-DF2": {"apart": {"CHNH*": "C to 1 Al and 2 Co; N to 1 Al and 1 Co", "HCN*": "C to 1 Al and 2 Co; N to 1 Al and 2 Co", "H*": "H to 2 Co"}, "along_the_path": {"before": {"eV_against_the_top_on_the_structures_mesh": -1.32, "parting_N3–H4_Å": 1.03, "bonded": "C to 1 Al and 2 Co; N to 1 Al and 1 Co"}, "top": {"eV_against_the_top_on_the_structures_mesh": 0.0, "parting_N3–H4_Å": 1.37, "bonded": "C to 1 Al and 2 Co; N to 1 Al and 1 Co; H to 1 Co"}, "after": {"eV_against_the_top_on_the_structures_mesh": -1.56, "parting_N3–H4_Å": 2.92, "bonded": "C to 1 Al and 2 Co; N to 1 Al and 2 Co; H to 2 Co"}}, "at_the_top": {"bonds_to_the_slab_Å": {"C1–Co(s)": [1.89, 2.15], "C1–Al(s)": [2.23], "N3–Al(s)": [1.95], "N3–Co(s)": [1.95], "H4–Co(s)": [1.62]}, "own_bonds_Å": {"C1–H2": 1.1, "C1–N3": 1.36}, "bader_charge_e": -1.29, "bader_charges_e": {"C1": -0.14, "H2": 0.08, "N3": -1.26, "H4": 0.04}, "work_function_eV": {"clean": 5.0, "with_it": 4.74}, "d_band_centre_of_the_bonded_atoms_when_clean_eV": -0.72, "moment_of_the_cell_μB": 1.07, "largest_move_of_a_slab_atom_Å": 0.22, "wavenumbers_cm-1": "1202i 196 269 369 441 525 708 803 1115 1189 1520 2944", "structure_Å": "C1 0.00 0.00 1.34; H2 0.52 -0.31 2.26; N3 -0.70 1.17 1.34; H4 0.16 2.24 1.32; Al(s) 1.54 -0.79 -0.06; Co(s) 0.62 1.52 -0.05; Co(s) -0.97 -0.63 -0.15; Al(s) -2.04 1.75 0.05"}}, "doubts": ["Some of these results are doubtful; see the notes after them."], "notes_on_the_results": {"doubts": ["The top has a moment, but r²SCAN+rVV10 would make the whole slab a magnet. So that method ran without spin, and its energy includes rev-vdW-DF2's change with spin, of -0.01 eV.", "The top has a moment in RPBE that differs from rev-vdW-DF2's by over 2 μB, so that energy may include the slab's own magnetism."]}, "run_times": ["a search for a fragment's poses with the learned potential PET-MAD (68 atoms): 117 s on 16 vCPUs (AMD EPYC).", "a search for a step's saddles with the learned potential PET-MAD (68 atoms): 491 s on 16 vCPUs (AMD EPYC).", "rev-vdW-DF2 search for a saddle and its ends in our DFT code, with the learned potential PET-MAD choosing the steps (68 atoms): 329 s on 16 vCPUs (Intel Xeon).", "rev-vdW-DF2 relaxation of a slab in our DFT code (64 atoms): 17 s on 16 vCPUs (AMD EPYC).", "rev-vdW-DF2 single point on a slab in our DFT code, with a search for lower electronic states, 4 runs (64 to 68 atoms): 11 to 362 s each on 16 vCPUs (AMD EPYC).", "r²SCAN+rVV10 single point on a slab in our DFT code, with a search for lower electronic states, 2 runs (64 to 68 atoms): 62 to 99 s each on 16 vCPUs (AMD EPYC).", "optB88-vdW single point on a slab in our DFT code, with a search for lower electronic states, 2 runs (64 to 68 atoms): 23 to 492 s each on 16 vCPUs (AMD EPYC).", "RPBE single point on a slab in our DFT code, with a search for lower electronic states, 2 runs (64 to 68 atoms): 15 to 376 s each on 16 vCPUs (AMD EPYC).", "searches for saddles and their ends with a learned potential, and not DFT (68 atoms): 12 s on one shared H100.", "rev-vdW-DF2 force constants of an adsorbate by finite differences in our DFT code (68 atoms): 209 s on 16 vCPUs (AMD EPYC)."]}